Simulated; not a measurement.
{"formula": "LiCeYS4", "space_group": "Imma", "property": "refractive index and optical absorption", "method": {"name": "r²SCAN+rVV10 by independent particles, moved to HSE06's gap, without excitons, local fields, phonons or spin–orbit coupling", "program": "dft", "known_error": "In our tests on 54 crystals with direct gaps over 1.2 eV, it missed the refractive index measured below the gap by 3% on average, while Abbe numbers were about a quarter too high, and absorption near the edge was often only half the measured."}, "notes": ["r²SCAN+rVV10 misplaces the f levels of Ce, so the transitions from or to them are unreliable.", "The onsets share the error of HSE06's gap. In our three tests on gaps that end in an empty f level, HSE06 without spin–orbit coupling lay 0 to 1.1 eV above the measured optical gap.", "The remaining notes are on the crystal's structure and ground state.", "r²SCAN leaves the 4f electron of trivalent Ce at the Fermi level, which can make an insulator a metal. A partly filled 4f shell has several states in r²SCAN, and a calculation can end in one that is up to 0.1 eV per atom above the lowest.", "The gap in r²SCAN+rVV10 is typically 20 to 30% too narrow, by our tests."], "caution": "Some of these results are doubtful; see the notes after them.", "structure": {"cell": {"a": 7.828, "b": 8.101, "c": 11.129}, "sites": [["Li", "4e", 0, 0.25, 0.6343], ["Ce", "4a", 0, 0, 0], ["Y", "4c", 0.25, 0.25, 0.25], ["S", "8h", 0, 0.0153, 0.2428], ["S", "8i", 0.2355, 0.25, 0.0042]], "relaxed_in": "r²SCAN+rVV10", "starting_structure": "a calculated one from the Alexandria database"}, "values": {"refractive_index_at_long_wavelengths": 2.37, "electronic_permittivity": 5.61, "refractive_index_at_589_nm": 2.63, "refractive_index_at_589_nm_by_polarisation": {"along a": 2.53, "along b": 2.68, "along c": 2.68}, "birefringence_at_long_wavelengths": 0.1, "birefringence_at_589_nm": 0.154, "abbe_number": null, "onset_of_direct_absorption_at_1_per_μm_eV": 2.45, "onset_above_band_gap_eV": 0.17, "onset_of_direct_absorption_at_10_per_μm_eV": 2.73, "direct_absorption_at_589_nm_per_μm": 0, "efficiency_of_an_ideal_solar_cell_0.5_μm_thick_by_direct_absorption_percent": 13.5}, "ground_state": {"method": "r²SCAN+rVV10", "program": "dft", "energy_above_hull_meV_per_atom": 84, "magnetic_order": "none"}, "notes_on_the_results": {"notes": ["Every transition is moved up by 0.94 eV, which makes the least direct gap 2.32 eV, as in HSE06. The band gap in HSE06 is 2.28 eV, and without phonons nothing is absorbed between the two.", "The transition across r²SCAN+rVV10's least direct gap, at Γ, is forbidden or nearly so: its Kane energy 2|p|²/m is under 0.01 eV. The first transition at that point whose mean Kane energy is 1 eV or more lies 1.81 eV higher.", "Some polarisation reaches 1 per μm at 2.32 eV, and at 2.46 eV all of them do, a spread of 0.14 eV. By axis, it is first reached at 2.32 eV along a, 2.45 eV along b and 2.45 eV along c. In between, the strongest absorption falls back to 0.97 per μm, at 2.44 eV.", "Up to 9 eV, the mean ε₂, smoothed by 0.1 eV, has peaks of 4.9 at 3.1 eV, 4.8 at 4.8 eV and 8.6 at 7.9 eV.", "The mean index rises by 0.4000 from 656 to 486 nm, for an Abbe number of 4.1, which doesn't count, since the crystal absorbs at or near those wavelengths.", "Sunlight (AM1.5G) offers 9.3 mA/cm² above the band gap of 2.28 eV, of which a film 500 nm thick on a mirror, with no reflection at its front, absorbs 7.4. With only the radiative loss of a perfect absorber with that gap, a film's efficiency would be 13.5%.", "Spin–orbit coupling, which is left out, narrows the band gap by 0.08 eV, and may move the onsets by as much.", "The remaining notes are on the crystal's structure and ground state.", "Its Ce comes out tetravalent, with no moment, which is doubtful in a compound without N, O, F or Cl: in our tests Ce was trivalent in all 30 such compounds that had a gap and a measured structure, though most of their formulas ask for that. So the real crystal, if it exists, may have moments on Ce, and then a narrower gap or none, whatever the method's usual error."]}, "run_times": {"this_property": ["HSE06 single point with band energies (14 atoms, 48 k-points, bands at 3 k-points): 2.1 min on 16 vCPUs (Intel Xeon).", "r²SCAN+rVV10 single point with independent-particle optics (14 atoms, 48 k-points, 149 bands, k·p interpolation between the k-points): 1.7 min on 4 vCPUs (Intel Xeon).", "r²SCAN+rVV10 single point with independent-particle optics (14 atoms, 48 k-points, 1 k-point for the optics, 56 empty bands): 84 s on 4 vCPUs (Intel Xeon).", "Together these used 46 vCPU-minutes."]}}